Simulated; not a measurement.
{"formula": "YbPdBi", "space_group": "F-43m", "property": "magnetic ground state among collinear orders", "method": {"name": "r²SCAN+rVV10", "program": "dft", "known_error": "On compounds of Ce, Yb and the actinides in our tests, it told rightly whether a magnet has a net moment or is an antiferromagnet in 29 of 41, and gave moments to 30 of 43 that have no magnetic order."}, "notes": ["The moments are spins alone, and a site's is that within a sphere whose radius is about 0.4 of its atom's shortest bond.", "The values with spin–orbit coupling rest on a further run, with no atom moved and the spins started along c. All the others leave it out.", "r²SCAN binds trivalent Yb too weakly, by about 0.6 eV for each Yb atom beyond its usual error, and divalent YbCl₂ by 0.4, in our tests against measurement. It also puts Yb's filled 4f levels too high, which narrows the gap of a compound of divalent Yb or closes it.", "r²SCAN+rVV10 can give a metal moments that are too large, or that the real one lacks, and can choose the wrong order."], "caution": "Some of these results are doubtful; see the notes after them.", "structure": {"cell": {"a": 6.662}, "sites": [["Yb", "4a", 0, 0, 0], ["Pd", "4c", 0.25, 0.25, 0.25], ["Bi", "4b", 0.5, 0.5, 0.5]], "relaxed_in": "r²SCAN+rVV10", "starting_structure": "a calculated one from the Materials Project"}, "values": {"magnetic_order": "antiferromagnetic", "kind_of_order_is_decided_in_this_method": false, "net_moment_μB_per_formula_unit": 0.0, "site_moments_μB": {"Yb": [0.44, -0.44]}, "with_spin_orbit": {"sizes_of_spin_moments_μB": {"Yb": 0.26}}, "without_it_on_the_same_k_points": {"sizes_of_spin_moments_μB": {"Yb": 0.38}}, "list_of_orders": [{"order": "parallel spins", "energy_meV_per_magnetic_atom": 0}, {"order": "spins opposed in half of the Yb–Yb pairs at 4.71 Å and all at 6.66 Å", "energy_meV_per_magnetic_atom": 1.2}, {"order": "the ground state's order (spins opposed in 2/3 of the Yb–Yb pairs at 4.71 Å and 1/3 at 6.66 Å)", "energy_meV_per_magnetic_atom": 1.4}, {"order": "spins opposed in 2/3 of the Yb–Yb pairs at 4.71 Å and none at 6.66 Å", "energy_meV_per_magnetic_atom": 6.2}]}, "ground_state": {"method": "r²SCAN+rVV10", "program": "dft", "energy_above_hull_meV_per_atom": 0}, "notes_on_the_results": {"notes": ["By their coarse meshes of k-points, the list's energies can be several meV off.", "Learned potentials relaxed some other structures of this formula and put them higher, and DFT didn't calculate them, so one may still be lower.", "The magnetic order is undecided, since the lowest states are too close to rank with confidence. One of them has a net moment of 0.4 μB per formula unit, and the values are for another. Spins are opposed in 2/3 of the Yb–Yb pairs at 4.71 Å and in 1/3 at 6.66 Å.", "This is the lowest state found from five collinear starts. The list's distances and energies, per Yb, are from rougher runs with fewer k-points, on the structure relaxed from parallel spins. With the full k-points, and relaxed only where that promised a gain, this state lies 2.3 meV per Yb below parallel spins. Relaxing this order promised next to no gain, so its structure is the one to which the parallel start relaxed. The list leaves out the state without moments, which lies at +40.", "Spin–orbit coupling takes the ground state's density of states at the Fermi level from 2.07 to 4.07 per eV per atom. So large a change may come from a sharp peak, and is then unreliable."]}}